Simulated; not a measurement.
{"formula": "CaHg3", "space_group": "P6_3/mmc", "property": "orbital make-up of the electronic states", "method": {"name": "r²SCAN, with Löwdin's projections of the states", "program": "our DFT code", "known_error": "In our tests on 61 crystals, our DFT code and VASP agreed within 0.05 eV on a centre and 1 point on a share nine times in ten, but another choice of orbitals often changes a share by 10 to 60% of itself, and typically moves a centre by 0.1 eV, or by 0.3 for an early metal's d and 0.7 for a metal's p."}, "notes": ["Our DFT code projects the states on free atoms' orbitals, made orthogonal by Löwdin's method, and our own script averages over energy, so counts and shares are approximate.", "A shell's centre is the mean energy of the middle 80% of its filled states, over all its element's atoms, and its marks are the means around their 10% and 90% points. Its count includes its share of the bonds, so a formally empty shell has one too.", "Energies are from the Fermi level, and states are counted down to −17 eV. A shell may have gaps between its marks, so its centre is a mean and needn't be a level. Weight in a distant band can pull a mark far out, and the centre too.", "Densities of states are of both spins, and are converged to about 5%, except beside narrow peaks and in dips. Those at the Fermi level are averaged over about 0.1 eV, so beside a steep edge they take in its tail.", "The empty d shell of Ca is projected on for the shares, and not for the counts.", "The d shell of Ca is wide enough to take in part of the neighbours' states, so its weight at the Fermi level can be too high.", "These states are calculated without spin–orbit coupling, which would split Hg 5d."], "caution": "Some of these results are doubtful; see the notes after them.", "structure": {"cell": {"a": 6.701, "c": 5.05}, "sites": [["Ca", "2c", "1/3", "2/3", 0.25], ["Hg", "6h", 0.8381, 0.6762, 0.25]], "relaxed_in": "r²SCAN", "starting_structure": "a calculated one from the Materials Project"}, "values": {"filled_shells": {"Hg 5d": {"electrons_per_atom": 10.0, "centre_eV": -7.65, "lower_mark_eV": -8.3, "upper_mark_eV": -6.9}}, "states_at_the_fermi_level_per_eV_per_atom": 0.41, "mean_states_per_eV_per_atom_in_ranges_from_the_fermi_level": {"−1.5 to 0 eV": 0.33, "−0.3 to 0 eV": 0.4, "0 to 0.3 eV": 0.45, "0 to 1.5 eV": 0.46}, "shares_at_the_fermi_level_percent": {"Ca 3d": 32, "Hg 5d": 2, "the rest": 66}, "states_at_the_fermi_level_per_eV_per_atom_of_its_element": {"Ca 3d": 0.53, "Hg 5d": 0.01}}, "ground_state": {"method": "r²SCAN", "program": "our DFT code", "energy_above_hull_meV_per_atom": 0, "magnetic_order": "none"}, "notes_on_the_results": {"notes": ["Within 1.5 eV of the Fermi level the density of states, per eV and atom and averaged over about 0.1 eV, is highest (0.54) at the upper end of that range. Within 1.5 eV of the Fermi level it is lowest (0.20) at the lower end of that range.", "The rest of the states lies in shells that aren't named, such as most elements' outer s, or in no orbital, as between the atoms. At the Fermi level it is so large that the named shells are a poor description. Most metals' empty p shells aren't projected on, so their neighbours' counts and shares take in part of that weight."]}, "run_times": {"this_property": ["Our DFT code, r²SCAN single point with density of states, 2 runs (8 atoms, 252 k-points, 1,872-point k-mesh for the density of states): 38 to 47 s each on 4 vCPUs (AMD EPYC).", "Of these, the runs added for the analysis of the shells (methods run: r²SCAN) used 3.1 vCPU-minutes.", "Of these, the runs added for the analysis of the Fermi level (methods run: r²SCAN) used 2.5 vCPU-minutes.", "A calculation may also rest on runs that weren't added for it."]}}